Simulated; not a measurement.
{"formula": "Y3ZnSi3", "space_group": "Imm2", "property": "relaxed structure and formation energy", "method": {"name": "r²SCAN", "program": "dft", "known_error": "On alloys and other crystals with few anions or none in our tests, it missed measured formation enthalpies by 0.05 eV per atom and volumes by 1.5% on average. Its competing phases and elements may have used any of our builds. Put on one zero, their energies agreed within 0.13 meV per atom in nine of ten, but about one magnetic run in fifty ended in another state."}, "notes": ["A learned potential took the relaxation's first steps, and DFT finished it. No distortion of lower symmetry was looked for, except any that an order of spins or orbitals brings, so the crystal may be unstable against one.", "The hull is built from a list of measured and predicted phases of these elements, in the same method. Most of those were relaxed by a learned potential and then loosely by DFT, which in a few left the potential's cell as it was.", "In our tests the cohesive energies of 22 transition metals missed by 0.4 eV per atom on average, and a compound carries its elements' errors in proportion.", "The states at the Fermi level are averaged over about 0.1 eV.", "A label such as Y1 counts that element's sites, in the structure's order.", "The formation energy is relative to hcp Y (ferromagnetic in r²SCAN, unlike the real metal; the moments lower that metal by about 40 meV per Y atom), hcp Zn and diamond Si.", "Our list of phases has no other structure of this formula, so none was compared."], "caution": "Some of these results are doubtful; see the notes after them.", "values": {"formation_energy_eV_per_atom": -0.784, "energy_above_hull_meV_per_atom": 42, "cohesive_energy_eV_per_atom": 4.76, "band_gap_eV": 0.0, "states_at_fermi_level_per_eV_per_atom": 0.43, "unenhanced_sommerfeld_coefficient_mJ_per_K2_per_mol_of_atoms": 1.0, "density_g_per_cm3": 4.72, "volume_Å3_per_atom": 20.95, "magnetic_order": "ferromagnetic", "kind_of_order_is_decided_in_this_method": false, "net_moment_μB_per_formula_unit": 0.49, "dimensions_of_bonding": 3, "is_polar": true, "nearest_neighbours_Å": {"Zn–Si": 2.34, "Si–Si": 2.42, "Y–Si": 2.96}, "neighbours": {"Y1": "7 Si (4 at 2.96, 2 at 3.00 and 1 at 3.05 Å) and 6 Y (4 at 3.68 and 2 at 3.77 Å)", "Y2": "5 Si (4 at 2.97 and 1 at 3.00 Å), 2 Zn at 2.99 Å and 4 Y at 3.68 Å", "Y3": "8 Si (4 at 3.07, 2 at 3.28 and 2 at 3.36 Å) and 4 Zn at 3.14 Å", "Zn": "3 Si (1 at 2.34 and 2 at 2.39 Å) and 6 Y (2 at 2.99 and 4 at 3.14 Å)", "Si1": "2 Si at 2.42 Å (108° apart) and 7 Y (4 at 2.96, 1 at 3.00 and 2 at 3.28 Å)", "Si2": "2 Zn at 2.39 Å (110° apart) and 7 Y (4 at 2.97, 1 at 3.05 and 2 at 3.36 Å)", "Si3": "1 Zn at 2.34 Å, 2 Si at 2.42 Å and 6 Y (2 at 3.00 and 4 at 3.07 Å)"}, "shortest_distances_of_other_pairs_Å": {"Zn–Zn": 3.92}, "lowest_mixture_of_other_formulas": [{"formula": "YSi", "space_group": "Cmcm", "share_of_atoms": 0.571, "formation_energy_eV_per_atom": -0.9, "structure_is_from": "the Materials Project"}, {"formula": "YZnSi", "space_group": "P6_3/mmc", "share_of_atoms": 0.429, "formation_energy_eV_per_atom": -0.727, "structure_is_by_analogy": true}], "energy_above_that_mixture_meV_per_atom": 42}, "structure": {"cell": {"a": 3.917, "b": 4.211, "c": 17.777}, "sites": [["Y", "2a", 0, 0, 0], ["Y", "2a", 0, 0, 0.3709], ["Y", "2b", 0, 0.5, 0.6811], ["Zn", "2b", 0, 0.5, 0.2516], ["Si", "2a", 0, 0, 0.5396], ["Si", "2a", 0, 0, 0.8283], ["Si", "2b", 0, 0.5, 0.12]], "relaxed_in": "r²SCAN", "before_relaxation": {"source": "a calculated one from the Alexandria database", "space_group": "Imm2", "cell": {"a": 3.927, "b": 4.211, "c": 17.836}, "sites": [["Y", "2a", 0, 0, 0], ["Y", "2a", 0, 0, 0.3707], ["Y", "2b", 0, 0.5, 0.6804], ["Zn", "2b", 0, 0.5, 0.2518], ["Si", "2a", 0, 0, 0.5384], ["Si", "2a", 0, 0, 0.8302], ["Si", "2b", 0, 0.5, 0.1195]]}}, "notes_on_the_results": {"notes": ["The magnetic order is undecided, since a rougher run with opposed spins, which are slight within the atomic spheres, ended near or below parallel spins and wasn't followed up. DFT often gives a metal weak moments that the real one lacks, so this one's may not be real."]}, "run_times": {"relaxation_and_ground_state": ["The learned potential PET-MAD, first guess at the structure, which DFT may not use (7 atoms): 12 s on 4 vCPUs (AMD EPYC).", "r²SCAN single point, 9 runs (7 atoms): from 9 s (243 k-points, light settings) to 55 s (243 k-points, spin-polarised, light settings) on 4 vCPUs (AMD EPYC), summing to 3.1 min.", "r²SCAN single point, 5 runs (spin-polarised): from 16 s (14 atoms, 120 k-points, light settings) to 45 s (14 atoms, 144 k-points, light settings) on 16 vCPUs (AMD EPYC), summing to 2.4 min.", "r²SCAN relaxation, 2 runs (7 atoms, 320 k-points, 5 steps): 9 s and 17 s (spin-polarised) on 16 vCPUs (AMD EPYC).", "r²SCAN single point with band energies (7 atoms, 640 k-points, bands at 282 k-points, spin-polarised): 38 s on 16 vCPUs (AMD EPYC).", "Together these used 69 vCPU-minutes."]}}